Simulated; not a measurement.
{"material": "amorphous SiO₂/largely crystalline HfO₂ with an oxide layer of 50% C and 50% Ca", "family": "dipole layers between amorphous silica and largely crystalline hafnia", "design": {"dopant": "C", "codopant": "Ca", "share": 50}, "added_cations_1e14_per_cm2": {"C": 3.63, "Ca": 3.63}, "method": "Learned potentials made this structure. NEP89 quenched the two films, and PET-MAD relaxed them, and then, with every mass set to 25 u, melted the middle of the stack at 5000 K, held it at 3200 K for 4.5 ps, cooled it to 1400 K in 9 ps and then to 100 K, and relaxed it. r²SCAN at 500 eV (PAW, Γ point, dipole correction) then relaxed it for up to 12 steps, towards 0.12 eV/Å. Atoms tagged 0 stayed where the potentials put them, and those tagged 2 moved as one body. The undoped stacks' and crystalline oxides' values were calculated beforehand in the DFT code, with the same PAW files. A threshold shift is the vacuum step of a blank, which is the same stack with a layer of HfO₂, less this stack's. In trials with C alone, no chain of bonds joined the silica to the hafnia in 12 of 16 cells. The shift of such a cell is that of two separate faces with the oxide between them, and not of a bonded gate stack. About half of the carbon was free CO₂.", "check_against_measurements": "This method missed its check: for six elements, differences between mean shifts were 0.32 V off, where 0.25 was allowed and predicting no change gives 0.44. That supports a large change's direction, and not its size. The other quantities are unchecked. No measured shift was compared for C. No measured shift was compared for Ca.", "limits": "There is no silicon channel, gate metal or fixed charge, and the layer was put at the interface by hand. The potentials have no explicit long-range electrostatics. PET-MAD's energies favour large dipoles more than r²SCAN's do, so it probably exaggerates differences between layers. The slab's free faces can set its gap. The melt's height is fixed by an assumed volume for each oxide, which the added thickness mostly repeats.", "note": "This is one small glass. Its step scatters from glass to glass by 0.6 to 1.2 V, depending on the layer, so only the mean of many is a prediction. A state's shares are as the DFT code divides it among the atoms, and another division would give other shares.", "zero_of_the_shifts": "The blank only adds HfO₂ to HfO₂, which should shift nothing, yet its vacuum step lies 0.26 ± 0.05 V from that of the stack with no layer, for an unknown cause. So the zero of these shifts is unsure by about that much, and those from the blank were mostly more negative than the measured ones.", "threshold_shift_of_all_cells_V": {"mean": -0.777, "standard_error": 0.092, "cells": 124, "mean_from_the_stack_with_no_layer": -0.517}, "r2SCAN": {"vacuum_step_hafnia_less_silica_eV": 0.552, "slab_gap_eV": 2.842, "highest_filled_state_shares": {"Si": 0.0, "O": 0.95, "Hf": 0.0, "C": 0.02, "Ca": 0.01}, "lowest_empty_state_shares": {"Si": 0.43, "O": 0.55, "Hf": 0.0, "C": 0.0, "Ca": 0.01}, "threshold_shift_V": -2.573, "largest_force_left_eV_per_angstrom": 7.288, "dopants": {"C": {"effective_coordination_number": 2.24, "oxygen_bond_angstrom": 1.197, "share_of_its_oxygens_on_Si": 0.11, "share_of_its_oxygens_on_Hf": 0.22}, "Ca": {"effective_coordination_number": 4.89, "oxygen_bond_angstrom": 2.316, "share_of_its_oxygens_on_Si": 0.5, "share_of_its_oxygens_on_Hf": 0.25}}, "Si_O_Si_bridges": 43, "oxygens_on_one_Si": 9, "O_O_bonds": 0}, "structure_from_the_learned_potentials": {"cell_angstrom": [10.5, 10.5, 29.0], "elements": "Si O O Si O O Si O O O O O O O O O O O Si Si O Si O O O O Si Si O O Si O O Si Si O Si O Si Si O O O O Si Si O O O O O O O Si Si O O O Si Si Si O O Si O O O Si O O O Si O Hf Hf O Hf O O O Hf O O Hf O O O O O O Hf Hf Hf O O O O Hf O Hf Hf O O Hf Hf O O Hf O Hf Hf O Hf O Hf O Hf O O O O O Hf O O Hf O O O Hf O O O O O O O O O O O Hf O Hf O O O O O C O O O C C O O O Ca Ca Ca Ca O C", "tags": "11011001011100100110111101100100010001010000011110010010001101101000101011122212211221222112121122221112122112222112111122112212112121122122111211111111111111111111", "positions_angstrom": [[4.027, 9.81, 11.361], [3.631, 6.724, 9.522], [6.627, 9.704, 5.184], [9.488, 2.097, 11.825], [9.728, 3.409, 12.756], [6.718, 4.893, 7.378], [4.509, 2.993, 8.091], [5.924, 2.823, 8.871], [7.6, 8.615, 7.476], [0.165, 0.981, 12.13], [5.246, 5.839, 11.469], [8.051, 1.489, 12.068], [5.556, 5.339, 5.041], [1.045, 4.351, 5.702], [4.126, 9.922, 9.702], [8.348, 3.036, 8.041], [1.243, 9.675, 5.315], [7.235, 4.724, 9.991], [1.046, 5.939, 11.01], [0.204, 8.68, 6.092], [4.156, 8.213, 11.671], [5.151, 2.484, 16.543], [2.52, 10.294, 11.768], [0.858, 7.207, 9.956], [4.457, 6.346, 7.16], [3.99, 3.641, 16.468], [3.916, 6.71, 11.126], [7.862, 9.688, 6.261], [9.864, 2.401, 6.004], [1.117, 4.535, 10.198], [4.021, 10.445, 8.201], [7.293, 3.114, 5.593], [2.915, 6.08, 5.068], [0.76, 3.042, 9.666], [3.371, 5.82, 8.223], [4.822, 3.277, 6.512], [7.117, 3.914, 8.622], [9.101, 8.248, 9.6], [1.555, 5.878, 5.957], [6.47, 4.727, 11.49], [3.652, 4.265, 8.641], [3.831, 10.454, 5.08], [1.917, 5.953, 7.538], [3.85, 1.557, 8.29], [6.113, 4.17, 6.039], [1.276, 0.504, 11.05], [6.954, 9.936, 9.77], [10.324, 5.883, 12.081], [5.094, 0.241, 12.077], [1.891, 1.73, 5.933], [5.171, 9.845, 7.219], [1.735, 1.841, 10.214], [8.015, 0.734, 6.75], [0.844, 2.901, 6.438], [9.249, 4.954, 12.965], [9.223, 9.119, 5.583], [2.683, 10.059, 7.365], [0.941, 3.118, 8.051], [0.201, 8.535, 9.301], [7.83, 8.965, 9.01], [2.395, 0.167, 5.878], [2.498, 6.146, 11.75], [8.05, 2.097, 18.337], [8.362, 2.306, 6.57], [0.628, 9.889, 10.046], [4.749, 7.971, 5.162], [0.517, 7.113, 5.7], [4.431, 6.442, 5.546], [7.701, 5.214, 12.458], [0.293, 8.938, 7.699], [9.797, 2.609, 10.267], [5.069, 9.499, 5.62], [2.675, 9.016, 18.176], [6.568, 2.159, 19.823], [9.161, 0.395, 18.739], [3.748, 9.129, 22.14], [4.866, 7.38, 22.428], [6.231, 0.378, 23.901], [5.169, 8.99, 18.319], [3.747, 5.634, 22.14], [4.864, 0.379, 22.426], [5.092, 6.247, 15.102], [2.969, 2.105, 18.454], [7.529, 9.123, 23.529], [3.748, 2.131, 22.138], [10.366, 7.346, 20.225], [8.999, 5.626, 22.14], [6.275, 2.123, 21.942], [8.674, 0.373, 23.951], [6.31, 2.784, 15.468], [1.271, 9.088, 19.808], [2.281, 9.128, 23.533], [3.871, 7.38, 18.758], [3.424, 3.881, 23.952], [1.099, 3.77, 15.888], [5.141, 0.474, 20.052], [8.673, 3.872, 23.95], [4.863, 3.882, 22.426], [8.678, 7.375, 23.957], [7.526, 2.123, 23.527], [9.155, 3.8, 18.774], [10.413, 9.15, 18.316], [10.394, 5.528, 18.227], [2.278, 2.13, 23.528], [9.092, 7.517, 18.419], [0.982, 3.88, 23.902], [9.0, 9.123, 22.14], [3.855, 0.207, 18.415], [7.819, 5.232, 18.129], [10.118, 7.375, 22.432], [10.114, 3.875, 22.427], [1.029, 9.118, 21.949], [7.529, 5.624, 23.529], [10.396, 0.339, 20.324], [6.544, 9.132, 19.778], [3.43, 7.382, 23.959], [1.436, 2.104, 19.828], [2.626, 5.78, 18.165], [7.933, 9.277, 18.262], [5.135, 7.367, 20.343], [6.277, 9.121, 21.945], [6.236, 7.375, 23.902], [3.836, 4.036, 18.508], [0.029, 2.129, 18.39], [6.232, 3.878, 23.9], [2.278, 5.63, 23.532], [5.104, 3.912, 20.272], [1.025, 2.123, 21.944], [7.706, 3.844, 20.22], [1.229, 5.664, 19.787], [6.276, 5.625, 21.944], [8.93, 7.143, 16.516], [1.026, 5.624, 21.946], [10.392, 3.928, 20.336], [2.397, 0.273, 19.994], [3.424, 0.381, 23.951], [8.998, 2.122, 22.136], [2.415, 7.375, 20.161], [0.987, 7.374, 23.907], [0.983, 0.38, 23.902], [7.672, 0.391, 20.155], [6.524, 5.551, 19.777], [7.598, 7.313, 19.825], [10.114, 0.374, 22.427], [1.889, 1.7, 15.22], [2.78, 6.204, 15.032], [9.246, 0.43, 16.226], [2.363, 3.964, 19.983], [8.884, 8.432, 12.872], [3.934, 6.187, 15.079], [4.634, 0.933, 16.646], [5.154, 5.761, 18.287], [0.256, 8.099, 14.198], [8.361, 0.144, 15.534], [9.817, 8.258, 13.527], [5.901, 3.298, 11.867], [9.287, 5.305, 14.518], [5.584, 2.768, 18.134], [6.372, 1.356, 10.632], [7.439, 5.536, 15.944], [6.206, 1.745, 13.54], [0.317, 6.118, 15.968], [7.498, 10.372, 14.818], [1.526, 2.735, 15.566]]}, "structure_after_r2SCAN": {"cell_angstrom": [10.5, 10.5, 29.0], "elements": "Si O O Si O O Si O O O O O O O O O O O Si Si O Si O O O O Si Si O O Si O O Si Si O Si O Si Si O O O O Si Si O O O O O O O Si Si O O O Si Si Si O O Si O O O Si O O O Si O Hf Hf O Hf O O O Hf O O Hf O O O O O O Hf Hf Hf O O O O Hf O Hf Hf O O Hf Hf O O Hf O Hf Hf O Hf O Hf O Hf O O O O O Hf O O Hf O O O Hf O O O O O O O O O O O Hf O Hf O O O O O C O O O C C O O O Ca Ca Ca Ca O C", "tags": "11011001011100100110111101100100010001010000011110010010001101101000101011122212211221222112121122221112122112222112111122112212112121122122111211111111111111111111", "positions_angstrom": [[4.033, 9.848, 11.344], [3.653, 6.73, 9.512], [6.627, 9.704, 5.184], [9.534, 2.263, 11.893], [9.774, 3.585, 12.828], [6.718, 4.893, 7.378], [4.509, 2.993, 8.091], [5.931, 2.817, 8.856], [7.6, 8.615, 7.476], [0.203, 1.117, 12.137], [5.293, 5.904, 11.425], [8.112, 1.63, 12.131], [5.556, 5.339, 5.041], [1.045, 4.351, 5.702], [4.094, 9.895, 9.682], [8.348, 3.036, 8.041], [1.243, 9.675, 5.315], [7.256, 4.735, 9.971], [1.102, 6.03, 10.916], [0.204, 8.68, 6.092], [4.133, 8.254, 11.657], [5.569, 3.782, 15.688], [2.537, 10.372, 11.75], [0.956, 7.333, 9.91], [4.457, 6.346, 7.16], [4.43, 5.026, 15.628], [3.942, 6.742, 11.124], [7.862, 9.688, 6.261], [9.864, 2.401, 6.004], [1.182, 4.642, 10.079], [4.021, 10.445, 8.201], [7.293, 3.114, 5.593], [2.915, 6.08, 5.068], [0.796, 3.122, 9.671], [3.371, 5.82, 8.223], [4.822, 3.277, 6.512], [7.117, 3.914, 8.622], [9.122, 8.325, 9.605], [1.555, 5.878, 5.957], [6.498, 4.779, 11.489], [3.652, 4.265, 8.641], [3.831, 10.454, 5.08], [1.917, 5.953, 7.538], [3.85, 1.557, 8.29], [6.113, 4.17, 6.039], [1.298, 0.603, 11.056], [6.92, 9.943, 9.75], [10.3, 5.98, 11.85], [5.109, 0.289, 12.032], [1.891, 1.73, 5.933], [5.171, 9.845, 7.219], [1.775, 1.934, 10.224], [8.015, 0.734, 6.75], [0.844, 2.901, 6.438], [9.289, 5.152, 12.877], [9.223, 9.119, 5.583], [2.683, 10.059, 7.365], [0.941, 3.118, 8.051], [0.221, 8.623, 9.306], [7.813, 8.962, 9.022], [2.395, 0.167, 5.878], [2.523, 6.15, 11.716], [8.488, 3.42, 17.472], [8.362, 2.306, 6.57], [0.608, 10.003, 10.039], [4.749, 7.971, 5.162], [0.517, 7.113, 5.7], [4.431, 6.442, 5.546], [7.75, 5.346, 12.38], [0.293, 8.938, 7.699], [9.841, 2.77, 10.323], [5.069, 9.499, 5.62], [3.138, 10.336, 17.354], [7.039, 3.453, 18.976], [9.625, 1.691, 17.833], [4.226, 10.455, 21.295], [5.343, 8.707, 21.583], [6.708, 1.704, 23.056], [5.626, 10.342, 17.465], [4.224, 6.96, 21.295], [5.341, 1.706, 21.581], [5.496, 6.594, 14.599], [3.401, 3.453, 17.585], [8.007, 10.449, 22.684], [4.226, 3.458, 21.293], [10.851, 8.642, 19.352], [9.476, 6.953, 21.295], [6.752, 3.45, 21.097], [9.151, 1.7, 23.106], [6.669, 3.826, 14.573], [1.714, 10.392, 18.957], [2.758, 10.454, 22.688], [4.343, 8.699, 17.921], [3.902, 5.207, 23.107], [1.416, 4.581, 15.112], [5.594, 1.8, 19.225], [9.151, 5.198, 23.105], [5.341, 5.208, 21.581], [9.156, 8.701, 23.112], [8.003, 3.449, 22.682], [9.607, 5.106, 17.922], [10.882, 10.459, 17.474], [10.914, 6.769, 17.386], [2.756, 3.456, 22.683], [9.576, 8.789, 17.522], [1.46, 5.206, 23.057], [9.478, 10.449, 21.294], [4.294, 1.52, 17.618], [8.346, 6.644, 17.35], [10.595, 8.701, 21.587], [10.591, 5.201, 21.582], [1.507, 10.444, 21.104], [8.006, 6.95, 22.684], [10.878, 1.678, 19.466], [7.03, 10.45, 18.92], [3.907, 8.708, 23.114], [1.865, 3.407, 18.992], [3.141, 7.039, 17.435], [8.395, 10.561, 17.389], [5.607, 8.702, 19.478], [6.754, 10.447, 21.1], [6.714, 8.701, 23.057], [4.285, 5.34, 17.825], [0.482, 3.428, 17.53], [6.71, 5.204, 23.055], [2.755, 6.956, 22.687], [5.588, 5.225, 19.434], [1.502, 3.45, 21.099], [8.166, 5.156, 19.348], [1.702, 6.985, 18.977], [6.754, 6.951, 21.099], [9.505, 8.387, 15.61], [1.504, 6.95, 21.101], [10.851, 5.217, 19.476], [2.873, 1.606, 19.137], [3.902, 1.707, 23.106], [9.475, 3.448, 21.291], [2.901, 8.706, 19.311], [1.464, 8.7, 23.062], [1.46, 1.706, 23.057], [8.147, 1.706, 19.292], [7.03, 6.917, 18.957], [8.088, 8.657, 18.984], [10.592, 1.7, 21.582], [1.834, 2.288, 14.956], [3.234, 6.528, 14.61], [9.434, 1.358, 15.321], [2.834, 5.249, 19.236], [8.631, 8.848, 12.677], [4.389, 6.07, 14.909], [4.962, 2.252, 15.694], [5.655, 7.05, 17.464], [0.424, 8.608, 13.141], [8.45, 0.722, 15.112], [9.758, 8.738, 12.954], [5.904, 3.345, 11.794], [9.529, 5.897, 14.289], [5.961, 4.025, 17.269], [6.481, 1.396, 10.686], [7.756, 6.797, 15.196], [5.958, 1.912, 13.61], [0.798, 7.009, 15.131], [7.449, 10.739, 14.789], [1.622, 3.422, 15.079]]}, "run_times": ["melt and quench of 2 cells with the learned potential PET-MAD, 64 runs (164 atoms): 2,156 to 4,932 s each on 4 vCPUs (AMD EPYC, Intel Xeon).", "r²SCAN relaxation, 125 runs (164 atoms): 141 to 1,114 s each on 16 vCPUs (AMD EPYC, Intel Xeon).", "HSE06 single point, 4 runs (164 atoms): 451 to 696 s each on 16 vCPUs (AMD EPYC)."]}